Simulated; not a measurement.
{"material": "Al3Ti", "structure_type": "D022", "space_group": "I4/mmm (139)", "method": "Plane-wave PAW DFT, on a perfect, fully ordered crystal. r²SCAN, PBEsol and RPBE each relaxed it at 0 K within its space group, and searched its primitive cell for a lower electronic or magnetic state. Each keeps its own lattice. The main method is r²SCAN, whose lattice and moments any further method takes, with no such search. Spin–orbit coupling is left out unless it's named. Each film or square line is a flawless single crystal at 295 K, with the bulk's bands, and with walls that are assumed to scatter every electron diffusely. Grain boundaries, liners, surface states and confinement are left out, so the narrowest widths only show that model's limit. It's solved in the relaxation-time approximation, in which each state takes the transport time of the nearest patch of the Fermi surface in the bulk's full Boltzmann solution for scattering by phonons. A mean is over 192 evenly spread orientations, as for long grains in series.", "lab_check": "This model passed its lab check on elemental metals' films. With diffuse faces the main method differed from 16 measured rises in resistivity of thin single-crystal films, of 6 elemental metals and nearly all from one laboratory, by 39% on average (12 too low), where our limit for passing is 50%, and gave about half of the one magnet's. It differed from 12 less certain values by a factor of 1.5 on average. An earlier study of this model missed a stricter limit on more films. Lines are unchecked. No compound has a firm check.", "conventional_cell_by_method": {"r²SCAN": {"a_A": 3.8247, "c_A": 8.5614}, "PBEsol": {"a_A": 3.8157, "c_A": 8.5505}, "RPBE": {"a_A": 3.8746, "c_A": 8.6757}}, "primitive_cell_in_r²SCAN": {"vectors_A": [[-1.9123, 1.9123, 4.2807], [1.9123, -1.9123, 4.2807], [1.9123, 1.9123, -4.2807]], "fractional_sites": [["Ti", 0.0, 0.0, 0.0], ["Al", 0.5, 0.5, 0.0], ["Al", 0.75, 0.25, 0.5], ["Al", 0.25, 0.75, 0.5]]}, "largest_difference_from_a_fuller_solution_on_the_Cartesian_axes_at_5_to_20_nm_percent": {"r²SCAN": 1.3, "PBEsol": 1.3, "RPBE": 1.1}, "widths_nm": [2, 3, 4, 5, 7, 10, 15, 20, 30, 50], "mean_resistivity_uohm_cm": {"r²SCAN": {"bulk": 9.44, "film": [38.4, 29.9, 25.3, 22.4, 19.0, 16.2, 14.0, 12.8, 11.6, 10.7], "line": [77.2, 55.0, 43.7, 36.9, 29.1, 23.1, 18.4, 16.1, 13.7, 11.9]}, "PBEsol": {"bulk": 9.76, "film": [38.9, 30.3, 25.7, 22.8, 19.3, 16.5, 14.3, 13.1, 11.9, 11.0], "line": [77.8, 55.4, 44.1, 37.3, 29.4, 23.5, 18.8, 16.4, 14.1, 12.2]}, "RPBE": {"bulk": 10.8, "film": [41.0, 32.0, 27.2, 24.2, 20.6, 17.7, 15.4, 14.2, 13.0, 12.1], "line": [80.5, 57.6, 46.0, 39.0, 30.9, 24.8, 20.0, 17.6, 15.2, 13.3]}}, "least_and_most_of_the_orientations_tried_in_r²SCAN_uohm_cm": {"film": {"5 nm": [15.6, 28.3], "10 nm": [12.5, 19.3], "20 nm": [10.8, 14.2]}, "line": {"5 nm": [27.0, 42.9], "10 nm": [18.1, 26.0], "20 nm": [13.5, 17.4]}}, "by_top_face_in_r²SCAN_uohm_cm": {"(001), with the current along [100]": {"film": {"5 nm": 19.8, "10 nm": 14.8, "20 nm": 11.9}, "line": {"5 nm": 41.0, "10 nm": 25.3, "20 nm": 17.0}}, "(001), with the current at right angles to [100]": {"film": {"5 nm": 19.8, "10 nm": 14.8, "20 nm": 11.9}, "line": {"5 nm": 41.0, "10 nm": 25.3, "20 nm": 17.0}}, "(100), with the current along [010]": {"film": {"5 nm": 28.3, "10 nm": 19.3, "20 nm": 14.2}, "line": {"5 nm": 41.0, "10 nm": 25.3, "20 nm": 17.0}}, "(100), with the current at right angles to [010]": {"film": {"5 nm": 23.6, "10 nm": 17.3, "20 nm": 13.7}, "line": {"5 nm": 35.1, "10 nm": 23.2, "20 nm": 16.7}}, "(110), with the current along [1-11]": {"film": {"5 nm": 19.3, "10 nm": 14.9, "20 nm": 12.5}, "line": {"5 nm": 38.3, "10 nm": 24.0, "20 nm": 16.7}}, "(110), with the current at right angles to [1-11]": {"film": {"5 nm": 16.6, "10 nm": 13.2, "20 nm": 11.4}, "line": {"5 nm": 32.9, "10 nm": 21.3, "20 nm": 15.2}}, "(101), with the current along [010]": {"film": {"5 nm": 27.1, "10 nm": 18.6, "20 nm": 13.9}, "line": {"5 nm": 41.1, "10 nm": 25.3, "20 nm": 17.1}}, "(101), with the current at right angles to [010]": {"film": {"5 nm": 24.2, "10 nm": 17.3, "20 nm": 13.6}, "line": {"5 nm": 39.8, "10 nm": 24.7, "20 nm": 17.1}}, "(111), with the current along [1-10]": {"film": {"5 nm": 15.6, "10 nm": 12.5, "20 nm": 10.8}, "line": {"5 nm": 27.0, "10 nm": 18.1, "20 nm": 13.5}}, "(111), with the current at right angles to [1-10]": {"film": {"5 nm": 23.8, "10 nm": 17.2, "20 nm": 13.6}, "line": {"5 nm": 38.3, "10 nm": 24.1, "20 nm": 16.9}}}, "mean_resistivity_of_a_10_nm_line": {"range_across_methods_as_percent_of_their_mean": 7.0, "over_copper's_in_the_same_functional": {"r²SCAN": 2.85, "PBEsol": 2.92, "RPBE": 2.85}}, "mean_resistivity_of_a_5_nm_line": {"range_across_methods_as_percent_of_their_mean": 5.5, "over_copper's_in_the_same_functional": {"r²SCAN": 2.55, "PBEsol": 2.6, "RPBE": 2.53}}, "run_times": ["r²SCAN relaxation of the crystal, with a search for lower electronic states, in the DFT code (4 atoms): 178 s on 16 vCPUs (AMD EPYC).", "PBEsol relaxation of the crystal, with a search for lower electronic states, in the DFT code (4 atoms): 126 s on 32 vCPUs (AMD EPYC).", "RPBE relaxation of the crystal, with a search for lower electronic states, in the DFT code (4 atoms): 107 s on 32 vCPUs (AMD EPYC).", "r²SCAN phonons and phonon-limited resistivity, in the DFT code (4 atoms): 478 s on 32 vCPUs (AMD EPYC).", "PBEsol phonons and phonon-limited resistivity, in the DFT code (4 atoms): 266 s on 32 vCPUs (AMD EPYC).", "RPBE phonons and phonon-limited resistivity, in the DFT code (4 atoms): 336 s on 32 vCPUs (AMD EPYC)."]}